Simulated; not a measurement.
{"formula": "K2Ni3S4", "space_group": "Fmmm", "property": "band gap", "method": {"name": "HSE06, without phonons or spin–orbit coupling, but for the values that name the coupling", "program": "dft", "known_error": "In our tests on eight compounds of Cr, Fe, Co or Ni without moments, HSE06's gap was always wider than the measured one, by 0.5 to 2.3 eV, about as much as it lay above plain r²SCAN's."}, "notes": ["HSE06's band edges were sought on its k-mesh, at points where the ground state's bands lie at or near their edges, and where its own levels pointed to a narrower gap. So a place that symmetry doesn't fix is usually taken from those bands, and is only rough.", "Coordinates of k are in the reciprocal axes of the conventional cell."], "structure": {"cell": {"a": 5.81, "b": 9.851, "c": 13.142}, "sites": [["K", "8i", 0, 0, 0.3412], ["Ni", "4a", 0, 0, 0], ["Ni", "8e", 0.25, 0.25, 0], ["S", "16m", 0, 0.1674, 0.1099]], "relaxed_in": "r²SCAN", "starting_structure": "a calculated one from the Alexandria database"}, "values": {"band_gap_eV": 2.15, "gap_type": "indirect", "valence_top_at": "near k = (0.68, 0, 0)", "conduction_bottom_at": "near k = (0.44, 0, 1)", "least_direct_gap_eV": 2.44, "least_direct_gap_at": "near k = (0.5, 0, 1)", "band_gap_with_spin_orbit_eV": 2.15}, "ground_state": {"method": "r²SCAN", "program": "dft", "energy_above_hull_meV_per_atom": 0, "band_gap_eV": 0.92, "magnetic_order": "none"}, "notes_on_the_results": {"notes": ["Spin–orbit coupling doesn't change the gap in r²SCAN on this structure, and so is taken not to change HSE06's."]}, "run_times": {"this_property": ["HSE06 single point with band energies (9 atoms, 5×5×5 k-mesh, bands at 9 k-points): 29 s on 16 vCPUs (Intel Xeon).", "r²SCAN+SOC single point with band energies (9 atoms, 84 k-points, with a search for the band edges over many further k-points): 22 s on 16 vCPUs (Intel Xeon).", "Together these used 14 vCPU-minutes.", "Of these, the runs added for a study of the band edges with spin–orbit coupling (methods run: r²SCAN+SOC) used 5.9 vCPU-minutes.", "A calculation may also rest on runs that weren't added for it."]}}